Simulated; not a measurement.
{"series": "CC(O)CHCO* → OCCHCO* + C*, on the clean faces of conductors", "what_changes": "the face", "about": "These values are gathered from the members' own records, and the series may have further members that aren't given here. A pair of members is compared in the methods that have both. The methods disagree on it if two put it in opposite orders, each by more than any stated margin, and it's otherwise too close to tell if one is within that margin. Signs are counted likewise. A percentage is null where the mean size is within the margin. Agreement between methods doesn't show that they're right.", "quantities": [{"quantity": "the reaction's energy, in eV", "methods_and_checks": ["Plane-wave PAW DFT. rev-vdW-DF2 made the structures and vibrations, from starts that learned potentials proposed, and r²SCAN+rVV10, optB88-vdW and RPBE are single points on those structures. optB88-vdW is close kin to rev-vdW-DF2, so their agreement shows little, and RPBE has no dispersion, so it binds large fragments too weakly. A star marks what is adsorbed. Each fragment is alone in its cell on a clean face, where a film that grows is crowded and rough. Energies are electronic, with no zero-point energy unless they say so. Against 9 binding energies of H, O and small molecules on Ru, Rh and Ir, derived from measurements, the mean absolute error was 0.33 eV (29% of the mean size) in rev-vdW-DF2, 0.49 (43%) in r²SCAN+rVV10, 0.33 (29%) in optB88-vdW and 0.29 (25%) in RPBE. In rev-vdW-DF2, all of them were too strong. RPBE's error is mostly that of NH₃ and two alkanes, which it binds too weakly or not at all. In rev-vdW-DF2, 7 differences between them of over 0.2 eV (0.61 on average) were 25% off, and 100% had the right sign. So rev-vdW-DF2 missed our pass mark (0.2 eV and 25%, with differences under 50% off and 85% right in sign). Trends between faces are barely tested. No measured case had a halogen, a precursor or a large ligand, or was on Mo or a compound."], "members": [{"member": "Co(0001)", "rev-vdW-DF2": -0.1, "r²SCAN+rVV10": 0.21, "optB88-vdW": -0.12, "RPBE": 0.04}, {"member": "Rh(100)", "rev-vdW-DF2": -0.56, "r²SCAN+rVV10": -0.67, "optB88-vdW": -0.52, "RPBE": -0.46}, {"member": "Ru(10-11)", "rev-vdW-DF2": -0.85, "r²SCAN+rVV10": -0.93, "optB88-vdW": -0.82, "RPBE": -0.89}], "agreement": {"margin": 0.05, "all methods but RPBE": {"on_each_member's_sign": {"agree": 2, "disagree": 1}, "on_each_pair's_order": {"agree": 3, "disagree": 0}}, "all methods": {"on_each_member's_sign": {"agree": 2, "disagree": 1}, "on_each_pair's_order": {"agree": 3, "disagree": 0}}, "r²SCAN+rVV10 against rev-vdW-DF2": {"on_each_member's_sign": {"agree": 2, "disagree": 1}, "on_each_pair's_order": {"agree": 3, "disagree": 0}, "mean_difference": 0.04, "mean_absolute_difference_as_percent_of_the_mean_size": 33.1, "mean_absolute_difference_in_changes_between_members_as_percent_of_their_mean_size": 56.0}, "optB88-vdW against rev-vdW-DF2": {"on_each_member's_sign": {"agree": 3, "disagree": 0}, "on_each_pair's_order": {"agree": 3, "disagree": 0}, "mean_difference": 0.0167, "mean_absolute_difference_as_percent_of_the_mean_size": 6.0, "mean_absolute_difference_in_changes_between_members_as_percent_of_their_mean_size": 8.0}, "RPBE against rev-vdW-DF2": {"on_each_member's_sign": {"agree": 2, "disagree": 0, "too_close_to_tell": 1}, "on_each_pair's_order": {"agree": 3, "disagree": 0}, "mean_difference": 0.0667, "mean_absolute_difference_as_percent_of_the_mean_size": 18.5, "mean_absolute_difference_in_changes_between_members_as_percent_of_their_mean_size": 24.0}}}, {"quantity": "the barrier, as the rise from the reactants to the highest of them, the top and the products, in eV", "methods_and_checks": ["Plane-wave PAW DFT. rev-vdW-DF2 made the structures and vibrations, from starts that learned potentials proposed, and r²SCAN+rVV10, optB88-vdW and RPBE are single points on those structures. optB88-vdW is close kin to rev-vdW-DF2, so their agreement shows little, and RPBE has no dispersion, so it binds large fragments too weakly. A star marks what is adsorbed. Each fragment is alone in its cell on a clean face, where a film that grows is crowded and rough. Energies are electronic, with no zero-point energy unless they say so. Against 15 barriers of small molecules on Ru, Rh, Ir and NiAl, derived from measurements (three are those of functionals that match molecular beams, one of them RPBE), the mean absolute error was 0.41 eV (46% of the mean size) in rev-vdW-DF2, 0.50 (55%) in r²SCAN+rVV10, 0.35 (39%) in optB88-vdW and 0.16 (18%) in RPBE. On average rev-vdW-DF2 put the 7 from the gas 0.56 eV (77%) too low, the 5 splittings on the surface 0.29 eV (31%) too low and the 3 recombinations 0.28 eV (22%) too high. In rev-vdW-DF2, 29 differences between them of over 0.2 eV (0.87 on average) were 58% off, and 86% had the right sign. So rev-vdW-DF2 missed our pass mark (0.2 eV and 25%, with differences under 50% off and 85% right in sign). RPBE met it. Trends between faces are barely tested. No measured case had a halogen, a precursor or a large ligand, or was on Mo or a silicide."], "members": [{"member": "Co(0001)", "rev-vdW-DF2": 0.62, "r²SCAN+rVV10": 0.81, "optB88-vdW": 0.62, "RPBE": 0.74}, {"member": "Rh(100)", "rev-vdW-DF2": 0.8, "r²SCAN+rVV10": 0.82, "optB88-vdW": 0.84, "RPBE": 0.9}, {"member": "Ru(10-11)", "rev-vdW-DF2": 0.86, "r²SCAN+rVV10": 1.0, "optB88-vdW": 0.82, "RPBE": 0.49}], "agreement": {"margin": 0.05, "all methods but RPBE": {"on_each_member's_sign": {"agree": 3, "disagree": 0}, "on_each_pair's_order": {"agree": 1, "disagree": 0, "too_close_to_tell": 2}}, "all methods": {"on_each_member's_sign": {"agree": 3, "disagree": 0}, "on_each_pair's_order": {"agree": 0, "disagree": 2, "too_close_to_tell": 1}}, "r²SCAN+rVV10 against rev-vdW-DF2": {"on_each_member's_sign": {"agree": 3, "disagree": 0}, "on_each_pair's_order": {"agree": 2, "disagree": 0, "too_close_to_tell": 1}, "mean_difference": 0.117, "mean_absolute_difference_as_percent_of_the_mean_size": 15.4, "mean_absolute_difference_in_changes_between_members_as_percent_of_their_mean_size": 70.8}, "optB88-vdW against rev-vdW-DF2": {"on_each_member's_sign": {"agree": 3, "disagree": 0}, "on_each_pair's_order": {"agree": 2, "disagree": 0, "too_close_to_tell": 1}, "mean_difference": 0.0, "mean_absolute_difference_as_percent_of_the_mean_size": 3.5, "mean_absolute_difference_in_changes_between_members_as_percent_of_their_mean_size": 33.3}, "RPBE against rev-vdW-DF2": {"on_each_member's_sign": {"agree": 3, "disagree": 0}, "on_each_pair's_order": {"agree": 1, "disagree": 2}, "mean_difference": -0.05, "mean_absolute_difference_as_percent_of_the_mean_size": 25.9, "mean_absolute_difference_in_changes_between_members_as_percent_of_their_mean_size": 204.2}}}]}